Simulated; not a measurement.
{"formula": "MgTe", "space_group": "P6_3mc", "property": "self-trapping of a carrier as a small polaron", "of": {"carrier": "hole"}, "method": {"name": "r²SCAN+rVV10 supercell at one k-point, searched from several distortions in PBEsol, with the carrier's self-interaction avoided by taking its energy from an orbital of the distorted, neutral cell and its forces from a run with a twentieth of it, and corrected for the cell's size", "program": "VASP 6.6.1, with our DFT code for the permittivities, and pydefect 0.10.1 for the correction", "known_error": "In 34 cases in oxides and halides, of which only three were free holes, it agreed with measurement on whether a carrier traps itself."}, "notes": ["A starting distortion around a single atom was calculated for Te, and for no other element.", "The values leave out spin–orbit coupling.", "The remaining notes are on the crystal's structure and ground state.", "The gap in r²SCAN+rVV10 is typically 20 to 30% too narrow, by our tests.", "With spin–orbit coupling a gap in r²SCAN+rVV10 is usually too narrow, so it needn't be nearer the real one than the gap without."], "structure": {"cell": {"a": 4.559, "c": 7.426}, "sites": [["Mg", "2b", "1/3", "2/3", 0], ["Te", "2b", "1/3", "2/3", 0.3762]], "relaxed_in": "r²SCAN+rVV10", "starting_structure": "a measured one from the Crystallography Open Database"}, "values": {"trapping_energy_eV": 0.0}, "ground_state": {"method": "r²SCAN+rVV10", "program": "our DFT code", "energy_above_hull_meV_per_atom": 0, "magnetic_order": "none"}, "notes_on_the_results": {"notes": ["The supercell has 48 atoms, and its images lie 11.8 Å apart. In that cell, at one mean-value k-point, away from Γ, VASP relaxed two starting distortions with PBEsol, in which none bound the hole, and then the likeliest that hadn't stayed localised with r²SCAN+rVV10. In r²SCAN+rVV10, at that k-point, the undistorted cell's highest filled orbital is 95% on Te, counting only what lies within spheres about the atoms.", "No self-trapped hole was found. Held on a single Te (one with 4 Mg neighbours), it costs 0.15 eV more than a free hole at the valence-band top, and is on the verge of spreading out. So the trapping energy is given as 0. A large polaron, wider than the cell, isn't ruled out."]}, "run_times": {"this_property": ["Our DFT code, r²SCAN single point, 2 runs (4 atoms): 2 s (75 k-points) and 3 s (320 k-points) on 4 vCPUs (AMD EPYC).", "Our DFT code, r²SCAN single point with band energies, 2 runs (4 atoms, 75 k-points): 2 s (bands at 3 k-points) and 5 s (bands at 60 k-points) on 4 vCPUs (AMD EPYC).", "Our DFT code, r²SCAN DFPT Γ-point phonons, permittivity and Born charges with their ground state (4 atoms, 75 k-points, 600-point k-mesh for the field's response in a reduced basis): 68 s on 4 vCPUs (AMD EPYC).", "pydefect, finite-size charge corrections, 3 runs: 2 s each on 4 vCPUs (Intel Xeon), summing to 6 s."]}}